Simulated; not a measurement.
{"formula": "FeGaIrO6", "space_group": "P-31c", "property": "phonon spectrum", "method": {"name": "harmonic phonons by finite displacements in r²SCAN+U", "program": "The DFT code for the forces and phonopy 4.13 for the interpolation, with our own scripts for the force constants and sums", "known_error": "In our tests of r²SCAN on magnetic insulators, mostly with a U, the highest optical frequency at Γ, without any longitudinal shift, was typically 1% from the measured one and at worst 35% (17 crystals), and the entropy, which lacks the spins' part, up to 22% too low (4)."}, "notes": ["The force constants are from frozen waves at 6 distinct wavevectors, on a superlattice that is at least 9 Å across.", "Its magnetic state has less symmetry than its space group, as has any distortion that comes with it, which can split modes, and where it makes two kinds of one named point, the softer is listed.", "On a superlattice under 10 Å across the displacements may be off by 5% or more, since it has few of the long waves on which they rest.", "The sums over the modes are given whether or not the crystal survives to each temperature, and leave out anharmonicity, thermal expansion and the spins' part.", "An instability between the calculated wavevectors could be missed, as could a weak one to a uniform strain.", "The Debye temperature is that of a Debye spectrum with the same mean frequency, and can lie far from the usual one, which rests on the sound waves.", "The dispersion's lines are in the reciprocal axes of the conventional cell, and run from Γ up to the wave that doubles the primitive cell. A point with * is interpolated, which is least sure for the lowest branches, and can make a real mode imaginary. On a superlattice under 10 Å across, a low mode with * can be off by half or more, as one was in our test of HfVGe. The moments make some equivalent directions unlike. Each line is only one of those, and its indices don't say which. Without the LO–TO splitting, its longitudinal modes may be too low at ζ = 0, and any interpolated point is less sure.", "The values leave out spin–orbit coupling.", "The remaining notes are on the crystal's structure and ground state.", "A non-collinear magnetic order, of which none was calculated, may be lower.", "The ground state's band edges weren't searched for again with spin–orbit coupling, so its gap with that may be too wide. The ground state's two gaps alone don't show whether spin–orbit coupling has inverted the bands.", "With spin–orbit coupling a gap in r²SCAN+U is usually too narrow, unless the bands are inverted, so it needn't be nearer the real one than the gap without.", "The magnetic orders were compared without spin–orbit coupling, which is strong on Ir, and can change which is lowest.", "r²SCAN+U can choose the wrong magnetic order, or give one to a crystal that really has none."], "caution": "Some of these results are doubtful; see the notes after them.", "structure": {"cell": {"a": 4.989, "c": 8.651}, "sites": [["Fe", "2b", 0, 0, 0], ["Ga", "2c", "1/3", "2/3", 0.25], ["Ir", "2d", "2/3", "1/3", 0.25], ["O", "12i", 0.0059, 0.3459, 0.6292]], "relaxed_in": "r²SCAN+U (U = 2.5 eV on Fe)", "starting_structure": "a calculated one from the Alexandria database"}, "values": {"has_imaginary_modes": false, "highest_frequency_cm-1": 729, "optical_frequencies_at_gamma_cm-1": [104, 105, 113, 118, 154, 166, 167, 184, 217, 219, 238, 243, 247, 256, 257, 286, 287, 306, 311, 312, 332, 341, 342, 354, 354, 391, 419, 425, 431, 434, 435, 461, 489, 490, 499, 516, 527, 570, 579, 580, 589, 590, 590, 594, 598, 598, 624, 633, 688, 714, 725], "frequencies_at_zone_boundary_cm-1": {"A": [65, 65, 66, 66, 99, 99, 124, 124, 198, 198, 200, 200, 248, 248, 249, 249, 253, 253, 290, 290, 298, 298, 327, 327, 340, 340, 350, 350, 416, 416, 424, 424, 428, 428, 490, 490, 503, 503, 514, 514, 576, 576, 587, 587, 589, 589, 612, 612, 622, 622, 666, 666, 721, 721], "M": [86, 106, 109, 118, 119, 136, 137, 159, 170, 170, 187, 189, 212, 226, 239, 246, 260, 262, 271, 288, 291, 292, 294, 313, 343, 344, 349, 377, 413, 417, 427, 444, 447, 449, 471, 473, 499, 508, 509, 524, 555, 572, 582, 588, 600, 606, 612, 620, 629, 629, 657, 689, 697, 707], "L": [104, 104, 109, 109, 123, 123, 156, 156, 177, 177, 181, 181, 214, 214, 245, 245, 259, 259, 281, 281, 287, 287, 311, 311, 340, 340, 363, 363, 410, 410, 438, 438, 447, 447, 474, 474, 506, 506, 518, 518, 568, 568, 580, 580, 594, 594, 623, 623, 625, 625, 673, 673, 704, 704]}, "dispersion_cm-1": {"(ζ, 0, 0)": {"ζ = 0": [0, 0, 0, 104, 105, 113, 118, 154, 166, 167, 184, 217, 219, 238, 243, 247, 256, 257, 286, 287, 306, 311, 312, 332, 341, 342, 354, 354, 391, 419, 425, 431, 434, 435, 461, 489, 490, 499, 516, 527, 570, 579, 580, 589, 590, 590, 594, 598, 598, 624, 633, 688, 714, 725], "ζ = 1/4*": [69, 75, 105, 114, 117, 122, 131, 133, 169, 180, 186, 196, 202, 228, 241, 243, 263, 269, 282, 290, 295, 303, 308, 332, 344, 347, 352, 361, 397, 419, 428, 434, 437, 441, 464, 475, 504, 508, 520, 521, 566, 574, 582, 583, 588, 595, 598, 607, 614, 628, 650, 691, 704, 725], "ζ = 1/2": [88, 105, 109, 116, 120, 136, 138, 162, 167, 174, 185, 187, 215, 224, 241, 244, 262, 265, 269, 289, 295, 296, 299, 309, 337, 349, 349, 377, 414, 414, 428, 442, 443, 447, 475, 480, 496, 506, 519, 520, 568, 573, 574, 578, 600, 603, 612, 614, 626, 628, 679, 696, 696, 708]}, "(ζ, ζ, 0)": {"ζ = 0": [0, 0, 0, 104, 105, 113, 118, 154, 166, 167, 184, 217, 219, 238, 243, 247, 256, 257, 286, 287, 306, 311, 312, 332, 341, 342, 354, 354, 391, 419, 425, 431, 434, 435, 461, 489, 490, 499, 516, 527, 570, 579, 580, 589, 590, 590, 594, 598, 598, 624, 633, 688, 714, 725], "ζ = 1/3*": [105, 105, 119, 126, 128, 129, 147, 149, 175, 177, 188, 190, 201, 212, 247, 250, 258, 260, 272, 278, 288, 291, 301, 311, 335, 338, 365, 368, 408, 420, 444, 446, 450, 450, 471, 476, 490, 503, 518, 523, 555, 560, 586, 586, 597, 598, 611, 619, 637, 640, 685, 687, 699, 701], "ζ = 1/2": [88, 105, 109, 116, 120, 136, 138, 162, 167, 174, 185, 187, 215, 224, 241, 244, 262, 265, 269, 289, 295, 296, 299, 309, 337, 349, 349, 377, 414, 414, 428, 442, 443, 447, 475, 480, 496, 506, 519, 520, 568, 573, 574, 578, 600, 603, 612, 614, 626, 628, 679, 696, 696, 708]}, "(0, 0, ζ)": {"ζ = 0": [0, 0, 0, 104, 105, 113, 118, 154, 166, 167, 184, 217, 219, 238, 243, 247, 256, 257, 286, 287, 306, 311, 312, 332, 341, 342, 354, 354, 391, 419, 425, 431, 434, 435, 461, 489, 490, 499, 516, 527, 570, 579, 580, 589, 590, 590, 594, 598, 598, 624, 633, 688, 714, 725], "ζ = 1/4*": [33, 34, 56, 91, 93, 113, 123, 139, 178, 179, 211, 214, 220, 241, 245, 253, 254, 256, 287, 288, 302, 306, 316, 336, 342, 343, 345, 353, 401, 420, 426, 427, 430, 433, 477, 491, 494, 504, 512, 523, 572, 577, 583, 588, 588, 590, 603, 605, 613, 622, 630, 691, 716, 726], "ζ = 1/2": [65, 65, 66, 66, 99, 99, 124, 124, 198, 198, 200, 200, 248, 248, 249, 249, 253, 253, 290, 290, 298, 298, 327, 327, 340, 340, 350, 350, 416, 416, 424, 424, 428, 428, 490, 490, 503, 503, 514, 514, 576, 576, 587, 587, 589, 589, 612, 612, 622, 622, 666, 666, 721, 721]}}, "density_of_states": {"bin_width_cm-1": 40, "percent_of_modes": [0, 1, 7, 7, 7, 4, 8, 9, 6, 2, 7, 7, 6, 3, 10, 8, 2, 5, 1]}, "mean_frequency_cm-1": 381, "mean_frequency_by_element_cm-1": {"Fe": 201, "Ga": 221, "Ir": 206, "O": 467}, "debye_temperature_of_the_mean_frequency_K": 731, "widest_gap_cm-1": 25, "branch_groups": [{"branches": 28, "range_cm-1": [0, 377], "kinetic_energy_percent": {"O": 40, "Fe": 21, "Ga": 20, "Ir": 19}}, {"branches": 6, "range_cm-1": [391, 453], "kinetic_energy_percent": {"O": 96}}, {"branches": 6, "range_cm-1": [461, 527], "kinetic_energy_percent": {"O": 91}}, {"branches": 14, "range_cm-1": [552, 729], "kinetic_energy_percent": {"O": 96}}], "zero_point_energy_meV_per_atom": 70.9, "vibrational_free_energy_meV_per_atom": {"50 K": 71, "100 K": 70, "200 K": 62, "298 K": 48, "600 K": -31, "1000 K": -191}, "vibrational_entropy_J_per_K_mol_atoms": {"50 K": 0.8, "100 K": 3.6, "200 K": 10.7, "298 K": 17.3, "600 K": 32.0, "1000 K": 44.1}, "isochoric_heat_capacity_J_per_K_mol_atoms": {"50 K": 2.1, "100 K": 6.6, "200 K": 14.2, "298 K": 18.5, "600 K": 23.0, "1000 K": 24.2}, "isochoric_specific_heat_at_298_K_J_per_g_K": 0.403, "mean_on_site_force_constant_N_per_m": {"Fe": 148, "Ga": 253, "Ir": 744, "O": 227}, "rms_displacement_along_one_axis_at_298_K_Å": {"Fe": 0.07, "Ga": 0.067, "Ir": 0.052, "O": 0.071}, "rms_displacement_along_one_axis_at_0_K_Å": {"Fe": 0.041, "Ga": 0.037, "Ir": 0.025, "O": 0.052}, "rms_displacement_by_axis_at_298_K_Å": {"Fe": {"c": 0.071, "perpendicular to c": 0.069}, "Ga": {"c": 0.081, "perpendicular to c": 0.059}, "Ir": {"c": 0.059, "perpendicular to c": 0.048}, "O": {"c": 0.075, "perpendicular to c": 0.068}}}, "ground_state": {"method": "r²SCAN+U", "program": "dft", "energy_above_hull_meV_per_atom": 88, "magnetic_order": "antiferromagnetic"}, "notes_on_the_results": {"notes": ["With so small a gap the electrons are smeared by 0.15 eV, as a metal's are, which can put some of them across it.", "The band gap in r²SCAN+U is too small for Born charges, so the LO–TO splitting is left out near Γ, and the top of each band of modes may be too low. So may the highest frequency, and any gap between the bands may be too wide or not be real.", "The zone's boundary is listed only where a wave doubles the cell. The softest mode there has 48% of its kinetic energy on Ir, 21% on O, 18% on Ga and 12% on Fe, and moves the atoms mostly perpendicular to c.", "The forces are those of its calculated antiferromagnetic order at 0 K.", "The remaining notes are on the crystal's structure and ground state.", "In its magnetic order, a distortion strains the crystal by up to 0.3% and shifts atoms by up to 0.02 Å, which is averaged out in the structure that is given.", "The crystal has moments on Ir, which has no U, and in our tests on such compounds so narrow a gap in r²SCAN+U was typically a seventh of HSE06's."]}, "run_times": {"this_property": ["r²SCAN+U single point, 134 runs (spin-polarised): from 39 s (36 atoms, 128 k-points) to 2.9 min (72 atoms, 64 k-points) on 16 vCPUs, summing to 3.6 h.", "phonopy, phonon spectrum and thermal properties from given force constants (18 atoms): 3 s on 4 vCPUs (AMD EPYC).", "phonopy, phonon density of states from given force constants (18 atoms): 2 s on 4 vCPUs (AMD EPYC).", "phonopy, phonon dispersion from given force constants (18 atoms): 2 s on 4 vCPUs (AMD EPYC).", "Together these used 57 vCPU-hours."]}}